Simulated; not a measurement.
{"subject": "A step of wet etching: the Ge–Si bond of Ge(OSiH₃)₂(SiH₃)–SiH₃, attacked in water by water, with 3 further water molecules", "context": "The cluster is a free molecule that stands for one site of SiGe under its native oxide, with no lattice to hold it. The etchant is met in rinses and every aqueous bath. Clusters and etchants are crossed systematically, so this needn't be a workable etch, and one step's rate isn't a film's etch rate.", "cluster_smiles": "[SiH3][O][Ge:1]([SiH3])([O][SiH3])[SiH3:2]", "etchant_smiles": "[OH2:3]", "numbered_atoms": "1 is the centre, 2 leaves it, and 3 or an atom like it attacks. Protons on N, O, S and halogens are free to move, so the names are of the starting forms.", "total_charge": 0, "method": {"search": "A learned potential (OrbMol-v2), with a correction for the solvent that we fitted to DFT, searched at random for the complexes, intermediates and saddles, with protons passing directly or by way of the other molecules. It kept only paths on which the named etchant breaks the named bond, though a water may bind the centre too, and which leave the cluster's other bonds whole. So an attack by another of the molecules, on another bond or on a capping group may be faster. Most of that search ran on a quicker network that we taught to copy the potential, which then refined the lowest. All structures are closed shells, so no path by way of radicals, or of the solid's own electrons and holes, was searched.", "structures_and_vibrations": "B3LYP-D4 in PySCF, in a C-PCM continuum of water with SMD's radii (but at least 2 Å for metals), then converged the lowest candidates, followed each saddle downhill to both its ends by relaxations in short steps, and gave the vibrations, by differences of its forces. Its basis is def2-SVP on H to F, and def2-TZVP on heavier atoms without the main groups' f functions, with diffuse functions on N, chalcogens and halogens. Every structure, vibration and energy here is from DFT or beyond. ", "energies": "Final energies are single points by PySCF, in the def2-TZVPD basis with density fitting, in SMD's continuum of water at 25 °C, with SMD18's radii for Br and I and at least 2 Å for each metal. Elements past Kr have def2's scalar-relativistic core potentials, and there is no other relativity, no spin–orbit coupling and no counterpoise correction. The second continuum is C-PCM, with 1.2 times the van der Waals radii (1.32 Å for H, and at least 2.4 Å for metals) and no surface tensions. The values in a vacuum are on the same structures. There most ions with two or more negative charges don't bind their last electrons, which only the basis holds in. CCSD(T) is a composite estimate of its basis limit in a vacuum, with ωB97M-V's solvation energy added: Hartree–Fock in quadruple zeta, MP2's correlation extrapolated from triple and quadruple zeta (both by PySCF), and Psi4's DLPNO-CCSD(T) less its local MP2 in triple zeta, with its normal cut-offs, but for a tight one on pairs and looser ones on triples. The bases are jun-cc-pV(n+d)Z for H, B to F and Al to Cl, cc-pwCVnZ for the d block, and aug-cc-pwCVnZ less its highest diffuse shell for the heavier p block, with core potentials from Cu on. The d block's outer cores and the heavier p block's d shells are correlated, and other cores are frozen. On 14 small reactions of ours, the local approximation was 0.014 eV (0.6% of their mean size) from canonical CCSD(T) on average, and at most 0.04 eV (3%), and bound every complex a little too weakly.", "charges_and_bond_orders": "Charges, Wiberg's bond orders (both in intrinsic atomic orbitals) and frontier levels are ωB97M-V's in SMD. Atoms are numbered by their lines in that point's own structure, and angles are in degrees.", "free_energies": "A free energy adds to each method's energy the zero-point and thermal terms of a rigid rotor and harmonic oscillator, with Grimme's free-rotor entropy for soft modes, at 1 mol/L. Each state is the lowest arrangement that was found for it, with no symmetry number or entropy of conformers, so values are for one bond. Changes of conformer and of hydrogen bonds, the moves of protons away from an intermediate's centre or within the reactants' and products' complexes, and a metal's uptake of water are all taken to be fast.", "barriers_and_rates": "The barrier is the largest rise in free energy along the path, from the separate reactants, their complex, or any intermediate that is reached before that rise's top. B3LYP-D4, with estimated thermal terms, judges which minima off the path are so reached. But where such a minimum seemed deep enough to raise the barrier, and its way in lay within about 30 kJ/mol of that top, ωB97M-V at 25 °C settles it for all methods. Every method's barrier is along the path that is lowest by ωB97M-V, which needn't be its own lowest. Rates are Eyring's, with no tunnelling or recrossing. The continuum is that of pure water at 25 °C at every temperature, which is a rough stand-in for a hot or concentrated bath, and its own entropy is counted in the energy. Bringing molecules together costs a gas's entropy here, so a barrier from the separate reactants probably grows too fast with temperature, by roughly 15 kJ/mol in 100 K, and these rates give no reliable activation energy."}, "known_errors": "These calculations missed their check against measurements, in every method. On 31 measured rates of molecules in water, ωB97M-V's barriers are 13 kJ/mol (17%) off on average, which is over a hundredfold in rate. It orders 49 of 53 clearly different pairs of molecules' rates rightly, but its differences are about as far off as the measured ones are large. Against 19 etch rates of Si, Ge and their compounds, each taken as one site's barrier, it's 27 kJ/mol (30%) off, and orders only 16 of 21 clear pairs rightly, so it doesn't predict selectivities. Its 22 activation energies are 30 kJ/mol (51%) too low on average. No molecule tested an oxidation, fluoride's attack on Si, or any bond of Si or Ge but Si–O, and nothing tested HfO₂, ZrO₂, a low-k film or any III–V compound but AlN. For bonds of Ge, ωB97M-V rightly makes SiGe slower than Si in TMAH, but with a barrier 40 kJ/mol (46%) too high. That of Ge in H₂O₂ is 57 (83%) too high, which wrongly makes it slower than Si there, though it really etches far faster. In our own tests, three new searches in place of the one, with an earlier and less thorough way of following them up, moved 102 barriers by 4 kJ/mol (6%) on average, 13 of them by over 10, and by at most 26. Converging and vibrating the structures again in a triple-zeta basis on every atom moved 21 smaller cases' barriers by 1.2 kJ/mol (1.4%) on average, and by at most 4. The forces leave out the grid's response. Adding it, on a finer grid, moved 34 structures' free energies by 0.3 kJ/mol on average (0.4% of a typical barrier), and by at most 3.", "separate_reactants": {"about": "The zero of every level is the cluster alone at 1 mol/L, and the etchant together with its waters at 13.8 mol/L, which is pure water's 55.3 shared among such clusters, each in the continuum.", "cluster": {"centre": "Ge3", "centre's_charge": 0.85, "centre's_neighbours": [{"atoms": "Ge3–Si5", "group": "SiH₃, which leaves", "length_ang": 2.408, "bond_order": 0.93, "charge": 0.42}, {"atoms": "Ge3–O2", "group": "O(Si)", "length_ang": 1.819, "bond_order": 0.71, "charge": -0.98, "hydrogen_bonds_accepted": 0, "angle_from_the_leaving_atom": 110}, {"atoms": "Ge3–Si4", "group": "SiH₃", "length_ang": 2.4, "bond_order": 0.94, "charge": 0.45, "angle_from_the_leaving_atom": 126}, {"atoms": "Ge3–O6", "group": "O(Si)", "length_ang": 1.822, "bond_order": 0.7, "charge": -0.98, "hydrogen_bonds_accepted": 0, "angle_from_the_leaving_atom": 106}], "highest_filled_eV": -9.34, "lowest_empty_eV": 0.742}, "etchant_with_its_waters": {"molecules": "4 H₂O", "highest_filled_eV": -11.552}}, "mechanism": "direct: no adduct of the new group was found to lie on the path", "lowest_path_found": [{"point": "the reactants' complex", "molecules": "GeSi₄H₁₂O₂ + 4 H₂O", "free_energy_at_25_C_kJ_per_mol": {"ωB97M-V": 21.4, "PBE0-D3(BJ)": 18.0, "r²SCAN-D4": 18.7, "LC-ωPBE-D3(BJ)": 20.9, "ωB97M-V in C-PCM": 30.3}, "energy_without_thermal_terms_by_ωB97M-V_kJ_per_mol": -33.5, "centre": "Ge3", "centre's_charge": 0.82, "centre's_neighbours": [{"atoms": "Ge3–Si7", "group": "SiH₃, which leaves", "length_ang": 2.413, "bond_order": 0.93, "charge": 0.42}, {"atoms": "Ge3–O2", "group": "O(Si)", "length_ang": 1.829, "bond_order": 0.7, "charge": -0.96, "hydrogen_bonds_accepted": 1, "angle_from_the_leaving_atom": 109}, {"atoms": "Ge3–Si4", "group": "SiH₃", "length_ang": 2.404, "bond_order": 0.94, "charge": 0.46, "angle_from_the_leaving_atom": 124}, {"atoms": "Ge3–O5", "group": "O(Si)", "length_ang": 1.831, "bond_order": 0.7, "charge": -0.96, "hydrogen_bonds_accepted": 1, "angle_from_the_leaving_atom": 108}]}, {"point": "saddle 1", "what": "Between the two ends of its descents, Ge3–O11 forms, Ge3–Si7 breaks and H29 moves from O11 to O10.", "unstable_mode_per_cm": "41i", "that_mode_mostly_changes": ["Ge3–Si7"], "free_energy_at_25_C_kJ_per_mol": {"ωB97M-V": 157.9, "PBE0-D3(BJ)": 150.5, "r²SCAN-D4": 149.2, "LC-ωPBE-D3(BJ)": 166.0, "ωB97M-V in C-PCM": 171.1}, "energy_without_thermal_terms_by_ωB97M-V_kJ_per_mol": 103.9, "centre": "Ge3", "centre's_charge": 1.27, "centre's_neighbours": [{"atoms": "Ge3–Si7", "group": "SiH₃, which leaves", "length_ang": 3.575, "bond_order": 0.11, "charge": -0.26}, {"atoms": "Ge3–O2", "group": "O(Si)", "length_ang": 1.797, "bond_order": 0.72, "charge": -0.97, "hydrogen_bonds_accepted": 0, "angle_from_the_leaving_atom": 166}, {"atoms": "Ge3–Si4", "group": "SiH₃", "length_ang": 2.384, "bond_order": 0.91, "charge": 0.44, "angle_from_the_leaving_atom": 75}, {"atoms": "Ge3–O5", "group": "O(Si)", "length_ang": 1.812, "bond_order": 0.69, "charge": -0.95, "hydrogen_bonds_accepted": 1, "angle_from_the_leaving_atom": 85}, {"atoms": "Ge3–O11", "group": "OH", "length_ang": 1.818, "bond_order": 0.71, "charge": -0.81, "hydrogen_bonds_accepted": 1, "angle_from_the_leaving_atom": 68}], "other_changing_bonds": [{"atoms": "O10–H29", "length_ang": 1.025, "bond_order": 0.65}, {"atoms": "O11–H29", "length_ang": 1.554, "bond_order": 0.17}]}, {"point": "intermediate 1", "what": "an intermediate with the bond broken and a new group on the centre", "molecules": "GeSi₃H₁₀O₃ + SiH₃⁻ + H₃O⁺ + 2 H₂O", "free_energy_at_25_C_kJ_per_mol": {"ωB97M-V": 154.2, "PBE0-D3(BJ)": 145.8, "r²SCAN-D4": 141.4, "LC-ωPBE-D3(BJ)": 162.3, "ωB97M-V in C-PCM": 166.8}, "energy_without_thermal_terms_by_ωB97M-V_kJ_per_mol": 109.9, "centre": "Ge3", "centre's_charge": 1.3, "centre's_neighbours": [{"atoms": "Ge3–Si7", "group": "SiH₃, which leaves", "length_ang": 4.258, "bond_order": 0, "charge": -0.21}, {"atoms": "Ge3–O2", "group": "O(Si)", "length_ang": 1.815, "bond_order": 0.68, "charge": -0.96, "hydrogen_bonds_accepted": 1, "angle_from_the_leaving_atom": 82}, {"atoms": "Ge3–Si4", "group": "SiH₃", "length_ang": 2.386, "bond_order": 0.92, "charge": 0.47, "angle_from_the_leaving_atom": 157}, {"atoms": "Ge3–O5", "group": "O(Si)", "length_ang": 1.787, "bond_order": 0.74, "charge": -0.97, "hydrogen_bonds_accepted": 0, "angle_from_the_leaving_atom": 79}, {"atoms": "Ge3–O11", "group": "OH", "length_ang": 1.794, "bond_order": 0.77, "charge": -0.83, "hydrogen_bonds_accepted": 1, "angle_from_the_leaving_atom": 43}]}, {"point": "saddle 2", "what": "Between the two ends of its descents, H30 moves from O8 to O11 and H31 moves from O11 to Si7.", "unstable_mode_per_cm": "811i", "that_mode_mostly_changes": ["Si7–H31", "O11–H31"], "free_energy_at_25_C_kJ_per_mol": {"ωB97M-V": 152.7, "PBE0-D3(BJ)": 140.8, "r²SCAN-D4": 132.2, "LC-ωPBE-D3(BJ)": 157.5, "ωB97M-V in C-PCM": 163.7}, "energy_without_thermal_terms_by_ωB97M-V_kJ_per_mol": 117.0, "note": "By ωB97M-V, with the thermal terms, it lies under a neighbouring minimum, and so is no barrier from that side.", "centre": "Ge3", "centre's_charge": 1.3, "centre's_neighbours": [{"atoms": "Ge3–Si7", "group": "SiH₃, which leaves", "length_ang": 4.192, "bond_order": 0, "charge": -0.08}, {"atoms": "Ge3–O2", "group": "O(Si)", "length_ang": 1.822, "bond_order": 0.66, "charge": -0.97, "hydrogen_bonds_accepted": 1, "angle_from_the_leaving_atom": 83}, {"atoms": "Ge3–Si4", "group": "SiH₃", "length_ang": 2.387, "bond_order": 0.92, "charge": 0.46, "angle_from_the_leaving_atom": 157}, {"atoms": "Ge3–O5", "group": "O(Si)", "length_ang": 1.793, "bond_order": 0.73, "charge": -0.97, "hydrogen_bonds_accepted": 0, "angle_from_the_leaving_atom": 80}, {"atoms": "Ge3–O11", "group": "OH", "length_ang": 1.78, "bond_order": 0.81, "charge": -0.86, "hydrogen_bonds_accepted": 1, "angle_from_the_leaving_atom": 41}], "other_changing_bonds": [{"atoms": "Si7–H31", "length_ang": 1.931, "bond_order": 0.44}, {"atoms": "O8–H30", "length_ang": 1.051, "bond_order": 0.61}, {"atoms": "O11–H30", "length_ang": 1.475, "bond_order": 0.22}, {"atoms": "O11–H31", "length_ang": 1.157, "bond_order": 0.48}]}, {"point": "the products' complex", "molecules": "GeSi₃H₁₀O₃ + SiH₄ + 3 H₂O", "free_energy_at_25_C_kJ_per_mol": {"ωB97M-V": -8.4, "PBE0-D3(BJ)": 5.6, "r²SCAN-D4": -5.1, "LC-ωPBE-D3(BJ)": -4.1, "ωB97M-V in C-PCM": -1.6}, "energy_without_thermal_terms_by_ωB97M-V_kJ_per_mol": -54.2, "centre": "Ge3", "centre's_charge": 1.3, "centre's_neighbours": [{"atoms": "Ge3–Si7", "group": "SiH₄, which leaves", "length_ang": 4.155, "bond_order": 0, "charge": 0.56}, {"atoms": "Ge3–O2", "group": "O(Si)", "length_ang": 1.812, "bond_order": 0.68, "charge": -0.96, "hydrogen_bonds_accepted": 1}, {"atoms": "Ge3–Si4", "group": "SiH₃", "length_ang": 2.394, "bond_order": 0.91, "charge": 0.44}, {"atoms": "Ge3–O5", "group": "O(Si)", "length_ang": 1.815, "bond_order": 0.68, "charge": -0.96, "hydrogen_bonds_accepted": 1}, {"atoms": "Ge3–O11", "group": "OH", "length_ang": 1.769, "bond_order": 0.85, "charge": -0.88, "hydrogen_bonds_accepted": 0}]}], "barrier": {"at_25_C_kJ_per_mol": {"ωB97M-V": 157.9, "PBE0-D3(BJ)": 150.5, "r²SCAN-D4": 149.2, "LC-ωPBE-D3(BJ)": 166.0, "ωB97M-V in C-PCM": 171.1}, "range_over_the_methods_kJ_per_mol": 21.9, "that_range_as_percent_of_ωB97M-V's_barrier": 14, "by_ωB97M-V_it_runs": "from the separate reactants to saddle 1", "its_parts_by_ωB97M-V_kJ_per_mol": {"energy_in_a_vacuum": 139.1, "the_continuum": -35.2, "zero_point_energy": 4.0, "thermal_enthalpy": -3.3, "minus_T_times_entropy": 53.2}, "the_same_rise_by_the_structures'_B3LYP-D4_kJ_per_mol": 170.8}, "rates": [{"celsius": 25, "barrier_by_ωB97M-V_kJ_per_mol": 157.9, "log10_of_the_rate_per_second_in_pure_water": {"ωB97M-V": -14.9, "PBE0-D3(BJ)": -13.6, "r²SCAN-D4": -13.3, "LC-ωPBE-D3(BJ)": -16.3, "ωB97M-V in C-PCM": -17.2}}, {"celsius": 80, "barrier_by_ωB97M-V_kJ_per_mol": 167.8, "log10_of_the_rate_per_second_in_pure_water": {"ωB97M-V": -12.0, "PBE0-D3(BJ)": -10.9, "r²SCAN-D4": -10.7, "LC-ωPBE-D3(BJ)": -13.2, "ωB97M-V in C-PCM": -13.9}}, {"celsius": 160, "barrier_by_ωB97M-V_kJ_per_mol": 182.4, "log10_of_the_rate_per_second_in_pure_water": {"ωB97M-V": -9.0, "PBE0-D3(BJ)": -8.2, "r²SCAN-D4": -8.0, "LC-ωPBE-D3(BJ)": -10.0, "ωB97M-V in C-PCM": -10.6}}], "net_reaction": {"about": "That bond's reaction with the neutral reagent, between separate molecules in the continuum with no explicit water, each at 1 mol/L but for water, which is pure. Against eight measured equilibria, ωB97M-V's net reactions are 28 kJ/mol (109%) too favourable for the four in which HF replaces a borate's OH, and 6 (47%) off on average for the rest.", "smiles": "O + [SiH3][O][Ge]([SiH3])([SiH3])[O][SiH3] >> [OH][Ge]([SiH3])([O][SiH3])[O][SiH3] + [SiH4]", "free_energy_at_25_C_kJ_per_mol": {"ωB97M-V": -41.9, "PBE0-D3(BJ)": -25.9, "r²SCAN-D4": -39.8, "LC-ωPBE-D3(BJ)": -32.3, "CCSD(T)": -37.1, "ωB97M-V in C-PCM": -44.2}, "energy_without_thermal_terms_by_ωB97M-V_kJ_per_mol": -24.3}, "other_saddles_or_held_points": {"about": "These are the structures' own B3LYP-D4 energies, with no thermal terms, above the reactants' complex. None is on the paths above.", "list": [{"between": ["an adduct", "an adduct"], "is_a_saddle": true, "energy_kJ_per_mol": 55.9, "changing_bonds_ang": ["O–H 1.21", "O–H 1.21"]}, {"between": ["the reactants' complex", "an adduct"], "is_a_saddle": true, "energy_kJ_per_mol": 65.7, "changing_bonds_ang": ["Ge–O 2.25"]}, {"between": ["the reactants' complex", "an adduct"], "is_a_saddle": true, "energy_kJ_per_mol": 71.4, "changing_bonds_ang": ["Ge–O 2.02", "O–H 1.23", "O–H 1.06", "O–H 1.19", "O–H 1.43"]}, {"between": ["the reactants' complex", "a side reaction's product"], "is_a_saddle": true, "energy_kJ_per_mol": 72.2, "changing_bonds_ang": ["Si–O 2.08", "Ge–O 2.18", "Ge–O 1.97", "O–H 1.58", "O–H 1.03"]}, {"between": ["the products' complex", "an intermediate with the bond broken and a new group on the centre"], "is_a_saddle": true, "energy_kJ_per_mol": 164.5, "changing_bonds_ang": ["O–H 1.12", "O–H 1.31", "O–H 1.04"]}, {"between": ["the reactants' complex", "an intermediate with the bond broken and a new group on the centre"], "is_a_saddle": true, "energy_kJ_per_mol": 165.4, "changing_bonds_ang": ["Ge–Si 3.37"]}, {"between": ["intermediate 1", "an intermediate with the bond broken and a new group on the centre"], "is_a_saddle": true, "energy_kJ_per_mol": 167.0, "changing_bonds_ang": ["O–H 1.22", "O–H 1.20"]}, {"between": ["the products' complex", "a side reaction's product"], "is_a_saddle": true, "energy_kJ_per_mol": 169.8, "changing_bonds_ang": ["Ge–Si 3.21", "Si–H 2.35", "O–H 1.49", "O–H 1.04"]}]}, "starts_in_the_search": 8556, "series": ["Ge–SiH₃, with SiH₃ or OSiH₃ on the centre, in which what changes is the number of OSiH₃ groups on the centre", "Ge(OSiH₃)₂(SiH₃)–SiH₃ with each etchant"], "structures_ang": {"the separate cluster": ["Si -0.005 -1.655 -2.049", "O -0.300 -0.248 -1.256", "Ge 0.333 0.657 0.190", "Si 0.072 2.978 -0.361", "Si 2.351 -0.391 0.980", "O -0.933 0.296 1.449", "Si -2.214 -0.737 1.462", "H -1.198 -2.535 -1.968", "H 0.291 -1.371 -3.475", "H 1.157 -2.356 -1.442", "H 1.013 3.329 -1.453", "H 0.357 3.797 0.842", "H -1.330 3.180 -0.801", "H 2.025 -1.772 1.409", "H 2.853 0.398 2.132", "H 3.362 -0.408 -0.105", "H -2.766 -0.748 2.838", "H -3.272 -0.299 0.516", "H -1.796 -2.114 1.091"], "the reactants' complex": ["Si 0.787 1.868 2.204", "O -0.066 0.575 1.632", "Ge 0.303 -1.179 1.272", "Si -1.756 -2.369 1.625", "O 0.577 -1.139 -0.537", "Si 1.743 -0.435 -1.476", "Si 2.392 -1.776 2.324", "O -1.982 -0.807 -1.713", "O -1.235 0.868 -3.773", "O -0.735 2.838 -1.913", "O -2.215 1.401 -0.042", "H 0.084 2.438 3.378", "H 0.889 2.898 1.142", "H 2.150 1.434 2.603", "H -2.888 -1.438 1.412", "H -1.815 -3.506 0.677", "H -1.753 -2.865 3.023", "H 3.062 -1.065 -1.218", "H 1.360 -0.635 -2.892", "H 1.842 1.017 -1.180", "H 3.490 -0.990 1.715", "H 2.604 -3.225 2.092", "H 2.287 -1.493 3.775", "H -2.191 -0.055 -1.107", "H -1.095 -1.085 -1.407", "H -1.512 0.188 -3.108", "H -0.438 0.503 -4.186", "H 0.190 2.771 -1.629", "H -0.828 2.169 -2.636", "H -1.712 1.983 -0.661", "H -1.541 1.113 0.607"], "saddle 1": ["Si -1.088 -3.794 0.330", "O 0.122 -2.684 0.430", "Ge 0.543 -1.156 -0.416", "Si 1.414 -1.488 -2.611", "O -1.038 -0.280 -0.294", "Si -1.725 0.985 -1.117", "Si 1.895 2.007 -1.391", "O 0.376 3.079 1.906", "O -1.863 -0.421 2.374", "O 0.417 0.662 2.802", "O 1.654 -0.481 0.855", "H -0.570 -5.083 0.848", "H -1.527 -3.967 -1.080", "H -2.257 -3.377 1.143", "H 1.079 -2.871 -3.038", "H 0.783 -0.501 -3.512", "H 2.879 -1.311 -2.521", "H -1.227 2.284 -0.609", "H -3.185 0.895 -0.872", "H -1.453 0.876 -2.568", "H 1.652 3.250 -0.527", "H 3.283 2.396 -1.882", "H 1.103 2.472 -2.601", "H 0.822 3.080 1.034", "H -0.532 3.368 1.716", "H -2.644 0.136 2.523", "H -1.747 -0.460 1.398", "H -0.534 0.277 2.727", "H 0.950 0.166 2.081", "H 0.375 1.633 2.476", "H 2.039 0.308 0.394"], "intermediate 1": ["Si -1.009 0.742 -2.655", "O -0.805 -0.409 -1.479", "Ge 0.693 -1.163 -0.784", "Si 0.659 -3.533 -1.052", "O 1.990 -0.328 -1.686", "Si 3.175 0.798 -1.471", "Si 0.877 2.548 1.296", "O -1.427 -1.022 2.205", "O -2.910 -1.190 0.123", "O -1.906 1.249 3.328", "O 0.768 -0.625 0.926", "H -0.501 0.251 -3.960", "H -2.465 0.996 -2.749", "H -0.303 1.996 -2.301", "H -0.552 -4.024 -0.356", "H 1.894 -4.076 -0.443", "H 0.599 -3.809 -2.505", "H 4.173 0.589 -2.549", "H 2.624 2.170 -1.578", "H 3.833 0.634 -0.152", "H 2.093 3.351 1.734", "H 0.384 3.475 0.197", "H -0.074 3.046 2.393", "H -2.088 -1.124 1.422", "H -1.632 -0.136 2.676", "H -2.235 -0.941 -0.552", "H -3.180 -2.095 -0.101", "H -1.797 1.238 4.293", "H -1.227 1.877 3.004", "H -0.513 -0.902 1.750", "H 0.858 0.416 1.024"], "saddle 2": ["Si 1.565 -2.487 0.262", "O 0.533 -1.361 0.903", "Ge 0.759 0.408 1.276", "Si 0.470 0.788 3.615", "O 2.437 0.694 0.711", "Si 3.221 1.447 -0.526", "Si 0.064 0.860 -2.833", "O -2.735 0.487 0.361", "O -2.156 -1.869 1.231", "O -3.549 0.357 -2.106", "O -0.348 1.287 0.195", "H 2.748 -2.674 1.137", "H 0.807 -3.757 0.172", "H 2.021 -2.082 -1.089", "H 1.481 -0.025 4.329", "H -0.904 0.355 3.956", "H 0.659 2.233 3.874", "H 4.636 1.612 -0.112", "H 3.169 0.628 -1.761", "H 2.629 2.779 -0.802", "H 0.707 -0.430 -3.294", "H -1.248 0.761 -3.606", "H 0.785 1.856 -3.716", "H -2.599 -0.461 0.724", "H -3.076 0.406 -0.595", "H -1.173 -1.796 1.169", "H -2.347 -2.002 2.173", "H -2.756 0.480 -2.664", "H -3.895 -0.516 -2.353", "H -1.761 0.878 0.302", "H -0.142 1.143 -0.935"], "the products' complex": ["Si -0.992 -0.061 -1.976", "O -0.195 0.459 -0.615", "Ge 0.678 -0.505 0.647", "Si 2.950 -1.027 0.103", "O -0.396 -1.966 0.730", "Si -0.210 -3.585 0.437", "Si 2.083 2.691 -1.607", "O -2.049 1.215 2.534", "O -1.458 2.790 0.311", "O -3.007 -1.112 1.365", "O 0.496 0.374 2.171", "H -0.951 1.039 -2.964", "H -2.402 -0.388 -1.653", "H -0.324 -1.267 -2.524", "H 3.384 -2.095 1.032", "H 3.746 0.206 0.282", "H 2.963 -1.490 -1.301", "H -0.375 -4.341 1.700", "H -1.241 -4.012 -0.539", "H 1.143 -3.836 -0.120", "H 2.322 1.350 -2.194", "H 0.794 3.233 -2.097", "H 3.184 3.600 -2.015", "H -1.974 1.870 1.803", "H -2.498 0.437 2.129", "H -0.902 2.049 -0.013", "H 2.060 2.589 -0.128", "H -2.118 -1.451 1.124", "H -0.442 0.669 2.352", "H -3.437 -0.936 0.514", "H -0.833 3.502 0.512"]}, "run_times": ["search by a learned potential (OrbMol-v2) plus a model of solvation (31 atoms): 991 s on 32 vCPUs (AMD EPYC).", "convergence of saddles, with the descents to their ends, by B3LYP-D4 in C-PCM water, in PySCF, 17 runs (31 atoms): 116 to 2,374 s each on 16 vCPUs (AMD EPYC, Intel Xeon).", "relaxation of the lowest candidates by B3LYP-D4 in C-PCM water, in PySCF, 4 runs (31 atoms): 70 to 674 s each on 16 vCPUs (AMD EPYC, Intel Xeon).", "vibrations by B3LYP-D4 in C-PCM water, in PySCF, 5 runs (31 atoms): 712 to 1,137 s each on 32 vCPUs (AMD EPYC, Intel Xeon).", "def2-TZVPD single points in PySCF, in four functionals in SMD water, and in ωB97M-V also in C-PCM and a vacuum, 9 runs (31 atoms): 562 to 978 s each on 8 vCPUs (AMD EPYC, Intel Xeon).", "search by a learned potential (OrbMol-v2) plus a model of solvation, 3 runs (12 to 19 atoms): 163 to 287 s each on 16 vCPUs (AMD EPYC).", "relaxation of the lowest candidates by B3LYP-D4 in C-PCM water, in PySCF, 2 runs (17 to 19 atoms): 236 to 335 s each on 8 vCPUs (AMD EPYC, Intel Xeon).", "vibrations by B3LYP-D4 in C-PCM water, in PySCF, 2 runs (17 to 19 atoms): 333 to 371 s each on 16 vCPUs (AMD EPYC).", "relaxation of the lowest candidates by B3LYP-D4 in C-PCM water, in PySCF, 3 runs (3 to 12 atoms): 15 to 133 s each on 4 vCPUs (AMD EPYC).", "vibrations by B3LYP-D4 in C-PCM water, in PySCF, 3 runs (3 to 12 atoms): 7 to 235 s each on 4 vCPUs (AMD EPYC, Intel Xeon).", "search by a learned potential (OrbMol-v2) plus a model of solvation, 2 runs (3 to 5 atoms): 10 to 16 s each on 4 vCPUs (AMD EPYC).", "def2-TZVPD single points in PySCF, in four functionals in SMD water, and in ωB97M-V also in C-PCM and a vacuum, 5 runs (3 to 19 atoms): 18 to 340 s each on 4 vCPUs (AMD EPYC)."]}